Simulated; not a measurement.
{"material": "amorphous Si₃₂Al₂₈B₂₀Zn₂₀ oxide", "nominal_atomic_percent": {"Al": 10.94, "B": 7.81, "O": 60.94, "Si": 12.5, "Zn": 7.81}, "how_its_cells_were_made": "The learned potential PET-MAD-S 1.6 cooled 6 melts of about 100 atoms (starting temperature 4000 to 4400 K) at 110 to 120 K/ps, with its pressure corrected to DFT's, to 45% of their starting temperature, and then to 300 K in a few ps. VASP, in r²SCAN+rVV10 without spin, then relaxed each glass's atoms and volume at 0 K. Springs kept the hot anions from pairing. So fast a quench leaves more disorder than a real glass has, and the composition may really crystallise or unmix.", "cell": "Number 6 of 6. One cell's values scatter about the glass's.", "atoms_in_the_cell": {"Al": 10, "B": 8, "O": 59, "Si": 12, "Zn": 8}, "structure": {"method": "A learned potential's quench, last relaxed in r²SCAN+rVV10 by our DFT code.", "cubic_cell_side_angstrom": 10.685, "positions_angstrom": {"Al": [[8.61, 9.85, 2.17], [7.95, 7.28, 4.52], [0.17, 1.25, 6.08], [8.64, 4.74, 3.32], [2.51, 2.62, 5.35], [10.68, 5.19, 0.95], [5.19, 3.62, 10.62], [0.68, 8.41, 1.75], [9.03, 7.53, 7.54], [5.7, 10.54, 6.3]], "B": [[10.42, 1.57, 9.93], [3.88, 6.69, 2.29], [6.4, 5.52, 4.97], [4.67, 4.59, 6.44], [8.1, 2.14, 2.26], [1.56, 3.38, 7.88], [2.79, 4.68, 3.53], [10.54, 5.26, 7.5]], "O": [[2.93, 2.42, 0.9], [5.24, 9.09, 7.26], [0.5, 2.07, 0.26], [8.12, 0.81, 2.43], [7.69, 5.26, 1.88], [1.89, 5.09, 4.47], [7.44, 0.03, 5.75], [2.02, 9.01, 0.85], [2.75, 7.71, 5.6], [1.48, 4.56, 0.43], [4.37, 5.94, 6.92], [5.63, 4.06, 7.5], [9.87, 10.63, 4.98], [4.42, 6.93, 1.08], [4.11, 1.02, 2.82], [5.44, 4.62, 5.17], [2.58, 7.05, 9.86], [2.54, 9.88, 3.91], [6.3, 9.7, 9.56], [7.7, 6.95, 8.46], [8.16, 8.68, 0.97], [3.87, 7.69, 3.22], [1.04, 1.7, 4.57], [5.04, 9.98, 4.76], [3.1, 3.31, 3.49], [8.09, 2.77, 1.05], [10.43, 6.56, 7.16], [9.33, 4.84, 10.58], [10.61, 6.96, 1.12], [1.15, 4.76, 7.68], [4.13, 4.89, 10.05], [8.15, 2.93, 3.44], [5.2, 3.23, 1.66], [1.06, 8.98, 9.07], [9.41, 4.49, 7.57], [5.64, 1.41, 7.01], [6.23, 6.93, 4.91], [10.13, 0.24, 9.89], [3.51, 1.21, 5.38], [5.11, 7.27, 9.29], [10.08, 2.41, 8.91], [3.63, 9.42, 9.41], [7.57, 2.64, 8.28], [10.39, 9.79, 2.26], [3.44, 3.86, 6.28], [0.32, 0.09, 7.35], [9.32, 2.2, 6.35], [9.2, 6.65, 3.51], [10.28, 4.56, 2.6], [2.09, 2.97, 9.05], [5.24, 2.33, 9.49], [8.06, 9.04, 3.74], [3.36, 5.45, 2.56], [9.28, 9.01, 8.42], [1.34, 2.56, 6.8], [7.75, 5.25, 4.82], [1.24, 7.77, 3.35], [8.6, 8.24, 5.93], [6.7, 4.53, 10.25]], "Si": [[4.02, 6.45, 10.25], [3.89, 2.49, 2.2], [10.57, 9.97, 8.63], [1.77, 3.07, 10.66], [9.05, 2.92, 7.79], [8.57, 9.72, 5.16], [5.1, 8.92, 8.92], [7.96, 4.32, 0.54], [5.94, 2.53, 8.08], [2.33, 8.67, 10.0], [3.84, 0.2, 4.21], [2.61, 8.23, 4.09]], "Zn": [[6.32, 5.66, 8.52], [7.79, 8.61, 9.76], [0.39, 6.04, 3.65], [2.48, 5.78, 6.38], [8.66, 6.99, 1.56], [4.71, 7.63, 6.03], [0.63, 0.24, 3.46], [8.04, 1.77, 4.97]]}}, "density": {"method": "The volume that VASP's r²SCAN+rVV10 gave after the learned potential's quench.", "known_error": "It was 4% from the measured density (root mean square) in 45 oxide glasses and dense films.", "g_per_cm3": 2.94}, "thermal_conductivity": {"method": "Calculated by the harmonic theory of Allen and Feldman, in r²SCAN+rVV10 without spin, by our plane-wave PAW DFT code. That relaxed the cell's atoms again at its volume, to 0.003 eV/Å, and found its force constants by perturbation theory, at 500 eV and Γ. They were interpolated to 4×4×4 wavevectors, with the long-ranged forces of the Born charges. A mode's diffusivity sums its couplings to the others by the heat flux, and we gave that sum's delta function a Gaussian's standard deviation of 1.6 meV, which is four spacings of the lower half of the modes. The modes have Bose–Einstein statistics, and the structure is frozen at every temperature. Anharmonicity, the long free paths of sound waves, any electrons' heat and a film's interfaces are left out.", "known_error": "It usually reads low, and it failed its check on films. For about 55 bulk oxide glasses at room temperature, it gave a median 0.8 of the measured value, and 0.65 to 1.1 for eight in ten. About a quarter of those were measured as diffusivities, which we multiplied by our own heat capacities. For 19 oxide and nitride films the median was 0.8 too, but that range was 0.5 to 1.6, and it predicted the changes between one laboratory's films no better than assuming none. In–Zn and In–Ga–Zn oxides read 0.45 to 0.75, and no oxide of Hf or Zr could be checked. Other temperatures are nearly unchecked, and the cold values can be much lower still, as Si₃N₄'s was at 100 K.", "at_300_k_w_per_m_k": 0.811, "along_x_y_and_z_at_300_k_w_per_m_k": [0.745, 0.967, 0.72], "by_temperature_w_per_m_k": {"100 K": 0.415, "150 K": 0.569, "200 K": 0.677, "250 K": 0.754, "300 K": 0.811, "400 K": 0.887, "500 K": 0.933, "600 K": 0.962}}, "dielectric_response": {"method": "Perturbation theory in r²SCAN+rVV10 by our DFT code, on a shifted 2×2×2 mesh, with the ions' part from the harmonic modes at Γ. One soft mode can dominate that part in a cell.", "known_error": "These weren't themselves checked against measurements. In 356 oxide cells both constants were a median 2% above those of a method in VASP, whose static constant erred by about 25% against measured oxides. That one was 1.6 to 1.8 times too high for five of nine films with much La or Zr, and only 0.4 to 0.6 of the four highest measured constants, those of Nb₂O₅, SrTa₂O₆, LaLuO₃ and a bismuth borate.", "electronic_dielectric_constant": 2.55, "static_dielectric_constant": 6.06, "mean_born_charges_e": {"Al": 2.7, "B": 2.24, "O": -1.68, "Si": 3.18, "Zn": 2.01}}, "run_times": ["r²SCAN+rVV10 relaxation, perturbation theory with a field and Allen–Feldman sums in our DFT code (97 atoms): 373 s on 16 vCPUs (AMD EPYC)."]}